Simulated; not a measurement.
{"formula": "Sr5Mg2Zn", "space_group": "Pbam", "property": "relaxed structure and formation energy", "method": {"name": "r²SCAN", "program": "dft", "known_error": "On alloys and other crystals with few anions or none in our tests, it missed measured formation enthalpies by 0.05 eV per atom and volumes by 1.5% on average. Its competing phases and elements may have used any of our builds. Put on one zero, their energies agreed within 0.13 meV per atom in nine of ten, but about one magnetic run in fifty ended in another state."}, "notes": ["A learned potential took the relaxation's first steps, and DFT finished it. No distortion of lower symmetry was looked for, except any that an order of spins or orbitals brings, so the crystal may be unstable against one.", "The hull is built from a list of measured and predicted phases of these elements, in the same method. Most of those were relaxed by a learned potential and then loosely by DFT, which in a few left the potential's cell as it was.", "The states at the Fermi level are averaged over about 0.1 eV.", "A label such as Sr1 counts that element's sites, in the structure's order.", "The formation energy is relative to fcc Sr (ferromagnetic in r²SCAN, unlike the real metal; the moments lower that metal by about 8 meV per Sr atom), hcp Mg and hcp Zn.", "Our list of phases has no other structure of this formula, so none was compared."], "caution": "Some of these results are doubtful; see the notes after them.", "structure": {"cell": {"a": 7.555, "b": 14.415, "c": 5.819}, "sites": [["Sr", "2a", 0, 0, 0], ["Sr", "4g", 0.1176, 0.285, 0], ["Sr", "4h", 0.1678, 0.5966, 0.5], ["Mg", "4h", 0.1396, 0.8569, 0.5], ["Zn", "2c", 0, 0.5, 0]], "relaxed_in": "r²SCAN", "before_relaxation": {"source": "a calculated one from the Alexandria database", "space_group": "Pbam", "cell": {"a": 7.57, "b": 14.311, "c": 5.801}, "sites": [["Sr", "2a", 0, 0, 0], ["Sr", "4g", 0.1201, 0.282, 0], ["Sr", "4h", 0.1664, 0.599, 0.5], ["Mg", "4h", 0.1395, 0.8594, 0.5], ["Zn", "2c", 0, 0.5, 0]]}}, "values": {"formation_energy_eV_per_atom": -0.035, "energy_above_hull_meV_per_atom": 57, "cohesive_energy_eV_per_atom": 1.77, "band_gap_eV": 0.0, "states_at_fermi_level_per_eV_per_atom": 0.65, "unenhanced_sommerfeld_coefficient_mJ_per_K2_per_mol_of_atoms": 1.53, "density_g_per_cm3": 2.89, "volume_Å3_per_atom": 39.61, "magnetic_order": "antiferromagnetic", "kind_of_order_is_decided_in_this_method": true, "net_moment_μB_per_formula_unit": 0.0, "dimensions_of_bonding": 3, "is_polar": false, "nearest_neighbours_Å": {"Sr–Zn": 3.22, "Sr–Mg": 3.59}, "neighbours": {"Sr1": "4 Mg at 3.72 Å, 2 Zn at 3.78 Å and 8 Sr (4 at 4.09, 2 at 4.20 and 2 at 4.24 Å)", "Sr2": "1 Zn at 3.22 Å, 4 Mg (2 at 3.59 and 2 at 4.05 Å) and 8 Sr at 3.91 to 4.30 Å", "Sr3": "2 Zn at 3.47 Å, 4 Mg at 3.63 to 4.05 Å and 7 Sr at 3.77 to 4.30 Å", "Mg": "10 Sr at 3.59 to 4.05 Å", "Zn": "8 Sr (2 at 3.22, 4 at 3.47 and 2 at 3.78 Å) [cube]"}, "lowest_mixture_of_other_formulas": [{"formula": "SrMg2", "space_group": "P6_3/mmc", "share_of_atoms": 0.375, "formation_energy_eV_per_atom": -0.111, "structure_is_from": "the Materials Project"}, {"formula": "Sr", "share_of_atoms": 0.375}, {"formula": "SrZn", "space_group": "Pnma", "share_of_atoms": 0.25, "formation_energy_eV_per_atom": -0.201, "structure_is_from": "the Materials Project"}], "energy_above_that_mixture_meV_per_atom": 57}, "notes_on_the_results": {"notes": ["Only some starts reach its moments, and DFT often gives such a metal moments that the real one lacks, so this one's may not be real."]}, "run_times": {"relaxation_and_ground_state": ["The learned potential PET-MAD, first guess at the structure, which DFT may not use (16 atoms): 16 s on 4 vCPUs (AMD EPYC).", "r²SCAN single point, 2 runs (16 atoms): 19 s (60 k-points, light settings) and 60 s (18 k-points, spin-polarised) on 4 vCPUs (AMD EPYC).", "r²SCAN single point, 8 runs (spin-polarised, light settings): from 25 s to 96 s (both of those: 16 atoms, 60 k-points) on 16 vCPUs, summing to 5.7 min.", "r²SCAN relaxation, 4 runs (16 atoms): from 24 s (168 k-points, 3 steps) to 2.9 min (168 k-points, spin-polarised, 3 steps) on 16 vCPUs (AMD EPYC), summing to 6.7 min.", "r²SCAN single point with band energies (16 atoms, 168 k-points, bands at 99 k-points, spin-polarised): 5.2 min on 16 vCPUs (Intel Xeon).", "Together these used 4.8 vCPU-hours."]}}